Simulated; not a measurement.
{"formula": "Sr2AgAuO4", "space_group": "C2/m", "property": "band gap", "method": {"name": "HSE06, without phonons or spin–orbit coupling, but for the values that name the coupling", "program": "dft", "known_error": "In our one test on a compound with trivalent Cu, Ag or Au, the mixed-valent AgO, HSE06's gap was a few tenths of an eV narrower than the measured one, though it often overstates other metals' gaps between d levels."}, "notes": ["If this gap lies between the filled and the empty d levels of Ag and Au, excitations within that shell can absorb light far below it.", "HSE06's band edges were sought on its k-mesh, at points where the ground state's bands lie at or near their edges, and where its own levels pointed to a narrower gap. So a place that symmetry doesn't fix is usually taken from those bands, and is only rough.", "The change that spin–orbit coupling makes to the gap is from HSE06 made self-consistent with it.", "Coordinates of k are in the reciprocal axes of the conventional cell."], "values": {"band_gap_eV": 2.58, "gap_type": "indirect", "valence_top_at": "near k = (0.08, 0.56, −0.45)", "conduction_bottom_at": "near k = (0.09, 0.99, −0.15)", "least_direct_gap_eV": 2.88, "least_direct_gap_at": "near k = (0, 0.5, 0)", "band_gap_with_spin_orbit_eV": 2.63, "least_direct_gap_with_spin_orbit_eV": 2.94}, "structure": {"cell": {"a": 7.261, "b": 9.529, "c": 3.612, "beta": 91.42}, "sites": [["Ag", "2a", 0, 0, 0], ["Sr", "4f", 0.25, 0.25, 0.5], ["Au", "2b", 0, 0.5, 0], ["O", "4g", 0, 0.2855, 0], ["O", "4i", 0.2509, 0, 0.73]], "relaxed_in": "r²SCAN", "starting_structure": "a calculated one, made by putting other elements into a structure from the Materials Project or the Crystallography Open Database and relaxing it with the learned potential PET-OMat"}, "ground_state": {"method": "r²SCAN", "program": "dft", "energy_above_hull_meV_per_atom": 22, "band_gap_eV": 1.71, "band_gap_with_spin_orbit_eV": 1.73, "magnetic_order": "none"}, "notes_on_the_results": {"notes": ["In hindsight, the test on AgO probably shows no error of HSE06's."]}, "run_times": {"this_property": ["HSE06 single point with band energies, 2 runs (8 atoms): 13 s (30 k-points, bands at 3 k-points) and 28 s (96 k-points, bands at 4 k-points) on 16 vCPUs (AMD EPYC).", "HSE06+SOC single point with band energies (8 atoms, 30 k-points, bands at 3 k-points): 65 s on 16 vCPUs (AMD EPYC).", "Together these used 28 vCPU-minutes."]}}